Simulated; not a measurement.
{"formula": "CsClF2", "space_group": "Pnnm", "property": "refractive index and optical absorption", "method": {"name": "r²SCAN by independent particles, moved to HSE06's gap, without excitons, local fields, phonons or spin–orbit coupling", "program": "dft", "known_error": "In our tests on 54 crystals with direct gaps over 1.2 eV, it missed the refractive index measured below the gap by 3% on average, while Abbe numbers were about a quarter too high, and absorption near the edge was often only half the measured."}, "notes": ["The onsets rest on HSE06's gap, which is too narrow in such halides, and leave out excitons, which lower a real edge and so take back part of that error. In our tests on five, that gap lay from 1.5 eV under the measured edge of absorption to 0.3 above it.", "Coordinates of k are in the reciprocal axes of the conventional cell.", "The remaining notes are on the crystal's structure and ground state.", "The gap of a halide in r²SCAN is typically 25 to 35% too narrow, by our tests."], "structure": {"cell": {"a": 5.541, "b": 7.644, "c": 4.983}, "sites": [["Cs", "2a", 0, 0, 0], ["Cl", "2c", 0, 0.5, 0], ["F", "4g", 0.2635, 0.3472, 0]], "relaxed_in": "r²SCAN", "starting_structure": "a calculated one from the Alexandria database"}, "values": {"refractive_index_at_long_wavelengths": 1.54, "electronic_permittivity": 2.38, "refractive_index_at_589_nm": 1.56, "refractive_index_at_589_nm_by_polarisation": {"along a": 1.66, "along b": 1.58, "along c": 1.43}, "birefringence_at_long_wavelengths": 0.211, "birefringence_at_589_nm": 0.227, "abbe_number": 45, "onset_of_direct_absorption_at_1_per_μm_eV": 5.87, "onset_above_band_gap_eV": 0.13, "onset_of_direct_absorption_at_10_per_μm_eV": 7.49, "direct_absorption_at_589_nm_per_μm": 0, "efficiency_of_an_ideal_solar_cell_0.5_μm_thick_by_direct_absorption_percent": 0.0}, "ground_state": {"method": "r²SCAN", "program": "dft", "energy_above_hull_meV_per_atom": 17, "magnetic_order": "none"}, "notes_on_the_results": {"notes": ["Every transition is moved up by 1.45 eV, which makes the least direct gap 5.81 eV, as in HSE06. The band gap in HSE06 is 5.74 eV, and without phonons nothing is absorbed between the two.", "The transition across r²SCAN's least direct gap, at a point near k = (0.28, 0, 0), is forbidden or nearly so: its Kane energy 2|p|²/m is under 0.01 eV. The first transition at that point whose mean Kane energy is 1 eV or more lies 1.71 eV higher.", "The polarisations' onsets lie close together: their spread, from where one reaches 1 per μm to where all do, is 0.03 eV.", "Up to 13 eV, the mean ε₂, smoothed by 0.1 eV, has peaks of 0.27 at 6.0 eV, 16 at 7.7 eV and 0.70 at 9.7 eV.", "The remaining notes are on the crystal's structure and ground state.", "The crystal's relaxation began in space group P2_1/c with 8 atoms in the primitive cell, and ended within 0.03 Å of the higher symmetry of space group Pnnm.", "The crystal lies 17 meV per atom above another structure of this formula, one from Alexandria in space group R-3m."]}, "run_times": {"this_property": ["HSE06 single point with band energies (8 atoms, 24 k-points, bands at 6 k-points): 10 s on 16 vCPUs (Intel Xeon).", "r²SCAN single point with independent-particle optics, 2 runs (8 atoms, 72 k-points): 14 s (1 k-point for the optics, 20 empty bands) and 6.8 min (39 empty bands, k·p interpolation between the k-points) on 4 vCPUs (Intel Xeon).", "Together these used 31 vCPU-minutes."]}}